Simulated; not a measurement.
{"formula": "YGaSi", "space_group": "Imma", "property": "relaxed structure and formation energy", "method": {"name": "r²SCAN", "program": "dft", "known_error": "On alloys and other crystals with few anions or none in our tests, it missed measured formation enthalpies by 0.05 eV per atom and volumes by 1.5% on average. Its competing phases and elements may have used any of our builds. Put on one zero, their energies agreed within 0.13 meV per atom in nine of ten, but about one magnetic run in fifty ended in another state."}, "notes": ["A learned potential took the relaxation's first steps, and DFT finished it. No distortion of lower symmetry was looked for, except any that an order of spins or orbitals brings, so the crystal may be unstable against one.", "The hull is built from a list of measured and predicted phases of these elements, in the same method. Most of those were relaxed by a learned potential and then loosely by DFT, which in a few left the potential's cell as it was.", "In our tests the cohesive energies of 22 transition metals missed by 0.4 eV per atom on average, and a compound carries its elements' errors in proportion.", "The states at the Fermi level are averaged over about 0.1 eV.", "The formation energy is relative to hcp Y (ferromagnetic in r²SCAN, unlike the real metal; the moments lower that metal by about 40 meV per Y atom), α-Ga and diamond Si."], "values": {"formation_energy_eV_per_atom": -0.706, "energy_above_hull_meV_per_atom": 27, "cohesive_energy_eV_per_atom": 4.58, "band_gap_eV": 0.0, "states_at_fermi_level_per_eV_per_atom": 0.22, "unenhanced_sommerfeld_coefficient_mJ_per_K2_per_mol_of_atoms": 0.53, "density_g_per_cm3": 5.24, "volume_Å3_per_atom": 19.71, "magnetic_order": "none", "dimensions_of_bonding": 3, "is_polar": false, "nearest_neighbours_Å": {"Si–Si": 2.35, "Ga–Si": 2.37, "Y–Si": 3.06}, "neighbours": {"Y": "6 Si (2 at 3.06 and 4 at 3.15 Å) and 6 Ga (2 at 3.09 and 4 at 3.13 Å)", "Ga": "1 Si at 2.37 Å, 2 Ga at 2.39 Å and 6 Y (2 at 3.09 and 4 at 3.13 Å)", "Si": "2 Si at 2.35 Å, 1 Ga at 2.37 Å and 6 Y (2 at 3.06 and 4 at 3.15 Å)"}, "lowest_mixture_of_other_formulas": [{"formula": "Y3Ga4Si2", "space_group": "C2/m", "share_of_atoms": 0.75, "formation_energy_eV_per_atom": -0.749, "structure_is_from": "Alexandria"}, {"formula": "Y3Si5", "space_group": "P-62c", "share_of_atoms": 0.222, "formation_energy_eV_per_atom": -0.725, "structure_is_from": "our own calculations"}, {"formula": "Si", "share_of_atoms": 0.028}], "energy_above_that_mixture_meV_per_atom": 17}, "structure": {"cell": {"a": 4.164, "b": 8.121, "c": 6.995}, "sites": [["Y", "4a", 0, 0, 0], ["Ga", "4e", 0, 0.25, 0.3336], ["Si", "4e", 0, 0.25, 0.6718]], "relaxed_in": "r²SCAN", "before_relaxation": {"source": "a calculated one from the Alexandria database", "space_group": "Imma", "cell": {"a": 4.2, "b": 8.064, "c": 7.044}, "sites": [["Y", "4a", 0, 0, 0], ["Ga", "4e", 0, 0.25, 0.3339], ["Si", "4e", 0, 0.25, 0.6725]]}}, "notes_on_the_results": {"notes": ["The crystal lies 27 meV per atom above another structure of this formula, one from Alexandria in space group Imma too but with its atoms arranged differently. That structure has a formation energy of −0.733 eV per atom and 19.8 Å³ per atom, and is listed with 6 atoms in its primitive cell. On its own mesh of k-points, that structure's gap is zero in r²SCAN.", "No lower state came from starting with parallel spins.", "Its electrons could fill whole bands, but these overlap the next by at least 1.03 eV."]}, "run_times": {"relaxation_and_ground_state": ["The learned potential PET-MAD, first guess at the structure, which DFT may not use (6 atoms): 9 s on 4 vCPUs (AMD EPYC).", "r²SCAN single point, 5 runs (6 atoms): from 10 s (288 k-points, light settings) to 20 s (768 k-points) on 4 vCPUs (Intel Xeon), summing to 73 s.", "r²SCAN relaxation (6 atoms, 360 k-points, 5 steps): 22 s on 4 vCPUs (Intel Xeon).", "r²SCAN relaxation (6 atoms, 768 k-points, 5 steps): 13 s on 16 vCPUs (Intel Xeon).", "r²SCAN single point with band energies (6 atoms, 360 k-points, bands at 300 k-points): 4 s on 16 vCPUs (AMD EPYC).", "Together these used 11 vCPU-minutes."]}}